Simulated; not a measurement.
{"formula": "BaCeP2", "space_group": "R-3m", "property": "refractive index and optical absorption", "method": {"name": "r²SCAN+rVV10 by independent particles, moved to HSE06's gap, without excitons, local fields, phonons or spin–orbit coupling", "program": "dft", "known_error": "In our tests on 54 crystals with direct gaps over 1.2 eV, it missed the refractive index measured below the gap by 3% on average, while Abbe numbers were about a quarter too high, and absorption near the edge was often only half the measured."}, "notes": ["r²SCAN+rVV10 misplaces the f levels of Ce, so the transitions from or to them are unreliable.", "The onsets share the error of HSE06's gap. In our three tests on gaps that end in an empty f level, HSE06 without spin–orbit coupling lay 0 to 1.1 eV above the measured optical gap.", "The remaining notes are on the crystal's structure and ground state.", "r²SCAN leaves the 4f electron of trivalent Ce at the Fermi level, which can make an insulator a metal. A partly filled 4f shell has several states in r²SCAN, and a calculation can end in one that is up to 0.1 eV per atom above the lowest."], "caution": "Some of these results are doubtful; see the notes after them.", "values": {"refractive_index_at_long_wavelengths": 3.56, "electronic_permittivity": 12.7, "refractive_index_at_589_nm": 3.3, "refractive_index_at_589_nm_by_polarisation": {"across c": 3.27, "along c": 3.49}, "birefringence_at_long_wavelengths": 0.332, "birefringence_at_589_nm": 0.224, "abbe_number": null, "onset_of_direct_absorption_at_1_per_μm_eV": 1.22, "onset_above_band_gap_eV": 0.21, "onset_of_direct_absorption_at_10_per_μm_eV": 1.29, "direct_absorption_at_589_nm_per_μm": 53, "efficiency_of_an_ideal_solar_cell_0.5_μm_thick_by_direct_absorption_percent": 25.9}, "structure": {"cell": {"a": 4.275, "c": 21.767}, "sites": [["Ba", "3a", 0, 0, 0], ["Ce", "3b", 0, 0, 0.5], ["P", "6c", 0, 0, 0.2347]], "relaxed_in": "r²SCAN+rVV10", "starting_structure": "a calculated one from the Alexandria database"}, "ground_state": {"method": "r²SCAN+rVV10", "program": "dft", "energy_above_hull_meV_per_atom": 36, "magnetic_order": "none"}, "notes_on_the_results": {"notes": ["Every transition is moved up by 0.33 eV, which makes the least direct gap 1.21 eV, as in HSE06. The band gap in HSE06 is 1.02 eV, and without phonons nothing is absorbed between the two.", "The transition across r²SCAN+rVV10's least direct gap, at Γ, is forbidden or nearly so: its Kane energy 2|p|²/m is under 0.01 eV. The first transition at that point whose mean Kane energy is 1 eV or more lies 1.68 eV higher. But absorption is strong just above that gap, so the transition across the least direct gap doesn't describe the edge.", "The polarisations' onsets lie close together: their spread, from where one reaches 1 per μm to where all do, is 0.01 eV.", "Up to 8 eV, the mean ε₂, smoothed by 0.1 eV, has peaks of 15 at 2.0 eV and 8.9 at 5.8 eV.", "Light of 589 nm lies above the direct gap, so the index there is the real part of a complex one, which we haven't tested and which can change fast with the wavelength. The mean index doesn't rise from 656 nm to 486, where it is 3.77 and 2.63, so it has no Abbe number.", "Sunlight (AM1.5G) offers 47.3 mA/cm² above the band gap of 1.02 eV, of which a film 500 nm thick on a mirror, with no reflection at its front, absorbs 39.0 by direct transitions. With only the radiative loss of a perfect absorber with that gap, a film's efficiency would be 25.9%.", "Spin–orbit coupling, which is left out, narrows the band gap by 0.06 eV, and may move the onsets by as much.", "The remaining notes are on the crystal's structure and ground state.", "At its size, the gap in r²SCAN+rVV10 is typically 20 to 40% too narrow, by our tests, and can be under half the real one.", "Its Ce comes out tetravalent, with no moment, which is doubtful in a compound without N, O, F or Cl: in our tests Ce was trivalent in all 30 such compounds that had a gap and a measured structure, though most of their formulas ask for that. So the real crystal, if it exists, may have moments on Ce, and then a narrower gap or none, whatever the method's usual error."]}, "run_times": {"this_property": ["HSE06 single point with band energies (4 atoms, 196 k-points, bands at 6 k-points): 1.8 min on 16 vCPUs (Intel Xeon).", "r²SCAN+rVV10 single point with independent-particle optics (4 atoms, 256 k-points, 55 bands, k·p interpolation between the k-points): 43 s on 4 vCPUs (Intel Xeon).", "r²SCAN+rVV10 single point with independent-particle optics (4 atoms, 256 k-points, 1 k-point for the optics, 25 empty bands): 34 s on 4 vCPUs (Intel Xeon).", "Together these used 34 vCPU-minutes."]}}